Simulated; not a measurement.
{"formula": "Cu4CdZnSn2S8", "space_group": "P-42m", "property": "electronic permittivity and Born charges", "method": {"name": "HSE06 perturbation theory, with the ions held, on the structure from r²SCAN", "program": "dft", "known_error": "In our tests of HSE06 on 19 crystals without moments, the electronic permittivity was typically 2% from the measured one, and at worst 35% too low."}, "notes": ["The structure's stability wasn't tested in HSE06.", "The values leave out spin–orbit coupling.", "The remaining notes are on the crystal's structure and ground state.", "r²SCAN puts Cu's and Ag's filled d levels too high, so such a compound's gap is typically 0.6 to 1.1 eV too narrow, and can close."], "caution": "Some of these results are doubtful; see the notes after them.", "structure": {"cell": {"a": 5.488, "c": 10.894}, "sites": [["Cu", "4m", 0, 0.5, 0.256], ["Cd", "1a", 0, 0, 0], ["Zn", "1b", 0.5, 0.5, 0.5], ["Sn", "1c", 0, 0, 0.5], ["Sn", "1d", 0.5, 0.5, 0], ["S", "4n", 0.2569, 0.2569, 0.142], ["S", "4n", 0.2558, 0.2558, 0.6303]], "relaxed_in": "r²SCAN", "starting_structure": "a calculated one from the Materials Project"}, "values": {"electronic_permittivity": null, "refractive_index": null, "principal_refractive_indices": null, "birefringence": null, "reflectance_below_the_gap": null, "electronic_polarisability_Å3_per_formula_unit": null, "electronic_permittivity_tensor": null, "born_charges_e": null}, "ground_state": {"method": "r²SCAN", "program": "dft", "energy_above_hull_meV_per_atom": 10, "magnetic_order": "none"}, "notes_on_the_results": {"notes": ["The numbers that follow are only as calculated, and are too unsure to count as results. The response to a field didn't converge with the k-points of our usual mesh, and no finer one was run.", "Electronic permittivity ε∞, with the ions held: 6.67 in the plane of a and b and 7.11 along c, with a mean of 6.82. Well below the gap and above the vibrations, the mean gives a refractive index of 2.611, and the birefringence is 0.084, with the higher index for a field along c.", "Born charges in e, as means over directions, with their range over an element's sites: Cu +0.83, Cd +2.21, Zn +2.17, Sn +3.07 to +3.19, S −1.76 to −1.73.", "Where the gap without exact exchange is narrow or closed, as it is here, HSE06's electronic permittivity can be far off."]}, "run_times": {"this_property": ["HSE06 single point (16 atoms, 32 k-points): 39 s on 16 vCPUs (AMD EPYC).", "HSE06 DFPT permittivity and Born charges with their ground state (16 atoms, 32 k-points): 15 min on 32 vCPUs (AMD EPYC).", "Together these used 8.0 vCPU-hours."]}}